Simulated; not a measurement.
{"formula": "Y2Sc5", "space_group": "C2/m", "property": "magnetic moments under pressure", "method": {"name": "r²SCAN, from cells of slightly less and more volume with the shape and atoms relaxed, at 0 K", "program": "dft", "known_error": "In our tests of r²SCAN on three strongly magnetic metals, the net moment's fall with pressure was within 12% of the measured one in two of them, but three times too small in YFe₂, and in 29 crystals whose d ln m/d ln V was 1 or more, another meta-GGA found no magnetic order in half, and typically differed by a factor of two in the rest."}, "notes": ["The remaining notes are on the crystal's structure and ground state.", "r²SCAN can give a metal moments that are too large, or that the real one lacks, and can choose the wrong order."], "structure": {"cell": {"a": 10.675, "b": 4.89, "c": 7.494, "beta": 97.74}, "sites": [["Y", "4i", 0.4298, 0, 0.28], ["Sc", "2a", 0, 0, 0], ["Sc", "4i", 0.1478, 0, 0.4271], ["Sc", "4i", 0.2872, 0, 0.8541]], "relaxed_in": "r²SCAN", "starting_structure": "a calculated one from the Alexandria database"}, "values": {"log_moment_slope_with_log_volume": 0.57, "hydrostatic_bulk_modulus_GPa": 47.9}, "ground_state": {"method": "r²SCAN", "program": "dft", "energy_above_hull_meV_per_atom": 94, "magnetic_order": "antiferromagnetic"}, "notes_on_the_results": {"notes": ["With 2% less and more volume (steps of 0.02 in ln V), and the shape and atoms relaxed, in the same magnetic order, the pressure changes by +0.99 and −0.93 GPa, which is a bulk modulus of 47.9 GPa. Each 1% of volume changes a by 0.37%, b by 0.32% and c by 0.31%, and the angles too.", "The integral of the spin density's size, which is 0.81 μB per atom, changes by −1.22% when squeezed and by +1.06% when stretched, so d ln m/d ln V is 0.57."]}, "run_times": {"this_property": ["r²SCAN relaxation in a fixed cell, 7 runs (14 atoms, 240 k-points, spin-polarised): from 75 s to 2.1 min (both of those: 3 steps) on 16 vCPUs (Intel Xeon), summing to 11 min."]}}